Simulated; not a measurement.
{"formula": "(H5O2)2(SeO4)", "space_group": "P-42_1c", "property": "relaxed structure and formation energy", "method": {"name": "r²SCAN+rVV10", "program": "dft", "known_error": "On molecular and organic crystals with hydrogen in our tests, none with a Hubbard U, it put 14 formation energies 0.1 eV per atom below their measured enthalpies, and made volumes 5% too small, on average. Its competing phases and elements may have used any of our builds. Put on one zero, their energies agreed within 0.13 meV per atom in nine of ten, but about one magnetic run in fifty ended in another state."}, "notes": ["The hull is built from a list of measured and predicted phases of these elements, in the same method. Most of those were relaxed by a learned potential and then loosely by DFT, which in a few left the potential's cell as it was.", "The formation energy leaves out zero-point energy, which matters with so much hydrogen.", "The cohesive energy is relative to free atoms, and not to free molecules.", "A label such as H1 counts that element's sites, in the structure's order.", "In a crystal of molecules, the gap in r²SCAN+rVV10 was typically 35 to 45% narrower than by G₀W₀ in our tests."], "structure": {"cell": {"a": 7.602, "c": 6.163}, "sites": [["H", "4d", 0, 0.5, 0.0723], ["H", "8e", 0.004, 0.2732, 0.6697], ["H", "8e", 0.1485, 0.683, 0.1012], ["Se", "2a", 0, 0, 0], ["O", "8e", 0.0556, 0.6481, 0.5642], ["O", "8e", 0.103, 0.1475, 0.8512]], "relaxed_in": "r²SCAN+rVV10", "before_relaxation": {"source": "a calculated one from the Open Quantum Materials Database", "space_group": "P-42_1c", "cell": {"a": 7.389, "c": 6.054}, "sites": [["H", "4d", 0, 0.5, 0.0492], ["H", "8e", 0.0178, 0.2669, 0.6542], ["H", "8e", 0.1597, 0.6792, 0.086], ["Se", "2a", 0, 0, 0], ["O", "8e", 0.0474, 0.6564, 0.542], ["O", "8e", 0.1108, 0.1515, 0.8466]]}}, "values": {"formation_energy_eV_per_atom": -0.976, "energy_above_hull_meV_per_atom": 1, "cohesive_energy_eV_per_atom": 3.55, "band_gap_eV": 5.09, "gap_is_direct": false, "least_direct_gap_eV": 5.1, "density_g_per_cm3": 2.02, "volume_Å3_per_atom": 9.37, "magnetic_order": "none", "dimensions_of_bonding": 0, "is_polar": false, "nearest_neighbours_Å": {"H–O": 0.99, "Se–O": 1.65}, "neighbours": {"H1": "2 O at 1.20 Å (175° apart)", "H2": "1 O at 0.99 Å, facing 1 O at 1.65 Å (O–H···O 178°)", "H3": "1 O at 1.00 Å, facing 1 O at 1.65 Å (O–H···O 177°)", "Se": "4 O at 1.65 Å [SeO₄ tetrahedron]", "O1": "3 H (1 at 0.99, 1 at 1.00 and 1 at 1.20 Å)", "O2": "1 Se at 1.65 Å"}, "lowest_mixture_of_other_formulas": [{"formula": "(H3O)4(SeO4)2·9H2O", "space_group": "Cm", "share_of_atoms": 0.761, "formation_energy_eV_per_atom": -1.006, "structure_is_by_analogy": true}, {"formula": "(H3O)HSeO4", "space_group": "Pbca", "share_of_atoms": 0.239, "formation_energy_eV_per_atom": -0.89, "structure_is_from": "the Materials Project"}], "energy_above_that_mixture_meV_per_atom": 1}, "notes_on_the_results": {"notes": ["DFT reaches this structure both by itself and after a learned potential has taken the relaxation's first steps. No distortion of lower symmetry was looked for, except any that an order of spins or orbitals brings, so the crystal may be unstable against one.", "The strongest bonds, judged by their lengths, form separate H₅O₂ and SeO₄ groups, and the shortest contact between those is H–O at 1.65 Å. Between atoms other than H it is O–O at 2.64 Å.", "The formation energy is relative to H₂ molecules, trigonal Se and O₂ molecules.", "Another structure of this formula, one from the Materials Project in space group Pnma, lies 1 meV per atom below the crystal, which counts as a tie, and its volume is about 7% smaller.", "No moments survive from a start with parallel spins.", "The band gap is indirect, from a point near k = (0.25, 0, 0) to Γ. At their nearest, the two edges' k-points lie 0.21 Å⁻¹ apart. The least direct gap lies at Γ. Here k is in the reciprocal axes of the conventional cell."]}, "run_times": {"relaxation_and_ground_state": ["The learned potential PET-MAD, first guess at the structure, which DFT may not use (38 atoms): 18 s on 4 vCPUs (AMD EPYC).", "r²SCAN+rVV10 single point, 2 runs (38 atoms, 36 k-points, spin-polarised): 7 to 9 s each on 16 vCPUs (AMD EPYC).", "r²SCAN+rVV10 relaxation, 4 runs (38 atoms): from 9 s (16 k-points, 6 steps) to 18 s (36 k-points, 9 steps) on 16 vCPUs (AMD EPYC), summing to 53 s.", "r²SCAN+rVV10 single point with band energies, 2 runs (38 atoms, 36 k-points): 10 s (bands at 36 k-points) and 10 s (bands at 22 k-points) on 16 vCPUs (AMD EPYC).", "Together these used 25 vCPU-minutes."]}}